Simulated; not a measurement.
{"formula": "LaYRu", "space_group": "P2_1/c", "property": "optical response and colour of a metal", "method": {"name": "r²SCAN", "program": "dft", "known_error": "In our tests on 21 metals, its reflectance near 633 nm missed the measured one by 4 percentage points in the median, but by 19 to 28 in copper, TiN and AuAl₂, and in an earlier test by 38 in VN."}, "notes": ["The spectrum is that of independent particles, without local fields or spin–orbit coupling. The free electrons' damping isn't calculated, but taken as 0.1 eV. The transitions between bands are smeared by 0.1 eV, and their lifetimes, which would smooth peaks and dips, are left out.", "A reflectance is a flat surface's at normal incidence, and the colour is that of its mirror reflection in daylight. They and ε are means over polarisations. The film is free-standing and has that mean ε, and the sunlight is AM1.5G. The sphere is far smaller than the wavelength, and a value for a range is a mean over photon energy.", "r²SCAN misplaces the f levels of La, so the transitions from or to them are unreliable.", "The lowest plasmon is taken as the first energy at which ε₁ rises through zero with an ε₂ under 2, or under 5 if that zero is sharp. The strongest peak of energy loss can lie far higher. Over 8 eV ε₁ often grazes zero, so the plasmon can be many eV wide, and another zero could have counted. Its energy hasn't been tested against measurement."], "values": {"unscreened_plasma_energy_of_free_electrons_eV": 1.74, "least_unscreened_plasma_energy_over_polarisations_eV": 1.57, "polarisation_of_plasmon_and_onset": "in the direction in which the crystal conducts best", "lowest_plasmon_eV": 11.05, "interband_onset_eV": null, "reflectance_percent": {"450 nm": 50, "550 nm": 49, "633 nm": 50, "650 nm": 50}, "permittivity_at_633_nm": {"ε1": 3.6, "ε2": 19}, "interband_ε2": {"0.5 eV": 55, "0.75 eV": 42, "1 eV": 34, "1.25 eV": 25, "1.5 eV": 21, "2 eV": 19, "3 eV": 15, "5 eV": 6.8}, "colour_CIELAB": {"L*": 76, "a*": 0, "b*": -1, "C*": 1}, "sunlight_absorbed_by_an_opaque_piece_percent": 46, "daylight_through_a_10_nm_film_percent": 24, "width_of_hyperbolic_range_eV": 0.0, "absorption_of_a_small_sphere_in_water_um2_per_um3": {"400 to 700 nm": 14, "700 to 1350 nm": 5.6}, "mean_interband_ε2_from_800_to_2500_nm": 34}, "structure": {"cell": {"a": 6.66, "b": 6.909, "c": 9.987, "beta": 130.08}, "sites": [["La", "4e", 0.1552, 0.0633, 0.3884], ["Y", "4e", 0.3673, 0.5664, 0.6067], ["Ru", "4e", 0.3139, 0.7492, 0.3293]], "relaxed_in": "r²SCAN", "starting_structure": "a calculated one from the Alexandria database"}, "ground_state": {"method": "r²SCAN", "program": "dft", "energy_above_hull_meV_per_atom": 58, "magnetic_order": "none"}, "notes_on_the_results": {"notes": ["The free electrons' plasma energy is 1.74 eV (2.0 at 4° from a, 1.6 along b and 1.6 nearly perpendicular to the ab plane). The plasmon is given for light polarised in the direction in which the crystal conducts best. That polarisation's ε₁ first rises through zero at 0.25 eV, but with an ε₂ of 98 that is too damped to count as a plasmon. The lowest zero that is sharp, or has little loss, is the plasmon at 11.05 eV.", "For light polarised in the direction in which the crystal conducts best, the ε₂ of the transitions between bands is already over 1 at 0.3 eV, the lowest energy that is looked at, so no onset is given. A clear window, in which it stays under 1 just above the plasmon, is looked for only where the plasmon lies under 5 eV.", "At 633 nm, depending on the polarisation, the reflectance runs from 48 to 53%, a contrast of 5 points.", "The absorption of a small sphere of it in water has no strong, clear peak between 0.5 and 5 eV, but rises to 79 μm² per μm³ by 5 eV. The sphere's plasmon needs ε₁ near −3.5 and a small ε₂.", "From 2.43 eV to 3.03 eV, ε₁ is negative for one polarisation and positive for another, and that is the widest of several such stretches. But to count as hyperbolic it has to be larger in size than ε₂ in both, and no such range is 0.05 eV wide. Within that stretch it comes nearest at 2.60 eV, where ε is −1.8 + 18i at 63° from c and 1.8 + 17i along b."]}, "run_times": {"this_property": ["r²SCAN single point with independent-particle optics (12 atoms, 200 k-points, 100-point k-mesh for the optics, 261 bands, k·p interpolation between the k-points): 68 s on 16 vCPUs (AMD EPYC)."]}}